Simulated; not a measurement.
{"defect": "a vacancy of O", "place": "2.0 Å into the amorphous SiO₂ from interface 1, 4H-SiC(11-20) under nitrided SiO₂", "stack": "nitrided SiO₂ on 4H-SiC(11-20)", "series": ["the O vacancy in a stack of nitrided SiO₂ on 4H-SiC(11-20), by its depth at interface 1, 4H-SiC(11-20) under nitrided SiO₂"], "model": "The clean cell has 251 atoms and is 10.7 × 10.1 Å in the plane. It repeats 15 Å of 4H-SiC and 12 Å of amorphous SiO₂, with no vacuum. In the plane the 4H-SiC has r²SCAN's lattice constant (a = 3.078 Å). The film is one small, fully bonded network of about 2.3 g/cm³, which stands in for the glass. Each face has seven Si–O and one C–Si bonds to the film, with six threefold N atoms in place of C. The cell is one of 48 networks that were annealed by switching bonds under a model of springs, with four H atoms on chosen sorts of site. The learned potential PET-MAD relaxed the lowest, and r²SCAN chose among eight for a low energy, a clean gap, a small field in the channel and a usual density. The cell was aged until 47 anneals and pushes with PET-MAD proposed nothing that r²SCAN put 0.01 eV lower. r²SCAN then relaxed its atoms and its period. A real interface has many local structures, and this is only one.", "method": "Plane-wave PAW DFT in our DFT code, with waves that fade out about a cutoff of 510 eV and end at 561, the one k-point (¼, ¼, ¼) and 0.01 eV of Gaussian smearing. The meta-GGA r²SCAN and the screened hybrid HSE06 each relaxed all the atoms, at a fixed lattice. The learned potential PET-MAD, which knows no charge, relaxed 48 starts near this site and proposed 14 forms. Rough neutral single points, and then the relaxed states' orbitals, suggested which charges could be stable with the Fermi level between about -1.6 and 4.7 eV on HSE06's scale below. No charge past ±4 was tried, nor past ±2 in a cell that differs from the clean one only by an O atom or an added H. r²SCAN relaxed the likeliest forms, and some that were built by rule, with the charge +2, +1 or 0. In each charge that it held, it also relaxed any new form among the lowest two that another learned potential found from those forms and 32 or more distortions. That search had two rounds, whose starts and forms are counted together, repeats included. The second had more and other distortions, and handed up to twice as many forms to r²SCAN. HSE06 relaxed the lowest of them and further starts, with the charge +2, +1 or 0. Each charge's lowest state was then solved again, in every functional, with a free spin and a search for lower electronic states. A charge counts only if it stays at the defect. Its periodic images are removed by this study's own solution of Komsa and Pasquarello's model, with a Gaussian charge and a fitted dipole between layers of calculated permittivity, lined up at the far atoms. As a check, HSE06 relaxed each state again in a cell of twice the area, without that search. A layer's band edges are calculated apart, in the same functional on a k-mesh, and lined up by the potential at its inner atoms. They are the bulk material's, and lack a thin layer's confinement, though a monolayer's are those of the lone sheet. A crystal's have r²SCAN's shift from spin–orbit coupling, which nothing else has, and a glass's lie in the tails of its bands. No energy has vibrations or temperature.", "known_errors": "Against 10 measured levels of dangling bonds at Si and SiC under SiO₂, HSE06 was 0.58 eV off on average (28% of the gap). That failed our check, as it did no better between like cases than predicting no change. On Si its +1/0 levels were on average 0.31 eV too low (28%), and its 0/−1 levels 0.13 eV too high (12%). On SiC those of a C adatom over a second-layer C, which may not be the measured centre, were 2.01 eV too high (62%). On the hollow site, which was tried afterwards, its +1/0 level was 0.43 eV too low (13%), and its 0/−1 level 0.92 eV too high (28%). Against 46 measured levels of main-group defects in bulk crystals, placed in the middle of such stacks' channels, HSE06 gave a value for 43, and was 0.13 eV off on average (7% of the gap). That missed our marks, but beat predicting no change between like cases. Against 24 measured levels of transition metals placed likewise, HSE06 was 0.18 eV off on average (13% of the gap). That passed our check. Against 9 measured levels in insulators, which are less surely assigned, HSE06 gave a value for 7, and was 0.54 eV off on average (8% of the insulator's calculated gap), mostly too low. That missed our marks, but beat predicting no change between like cases. Against 36 measured valence offsets at insulators, HSE06 was 0.73 eV off on average (36% of their size), mostly too low. That missed our marks, but beat predicting no change between like cases. HSE06's isotropic hyperfine couplings were a median of 22% from 9 measured ones. That missed our marks, but beat predicting no change between like cases. A 4×4 k-mesh moved r²SCAN's formation energies of seven defects by up to 0.03 eV (about 1%) in a stack on Si that is 12 Å wide, and a Si vacancy's by 0.18 eV (about 5%) in one of 11 Å. The search for forms had one round unless the method says two, and it can miss a lower one, above all in a glass. After one round, a harder search put some charge over 0.1 eV lower in r²SCAN in 18 of 70 random defects, by 0.55 eV on average (19% of those formation energies) and up to 1.3. After two, a third round did so in 8 of 50 others, by 0.47 eV on average (23% of those formation energies) and up to 1.0. A state with fewer than two unpaired electrons had our DFT code's light search for lower electronic states, and its standard one lowered none of 180 such states. In 139 defects, VASP's r²SCAN levels on the same structures differed by 0.02 eV on average (0.8% of the first layer's HSE06 gap).", "notes": ["The defect may have further levels in its own layer's wider gap, since a charge whose orbital lies in the bands of 4H-SiC can't be kept on it here.", "At a level outside the gap of 4H-SiC, one of the two charges would in time give its carrier to those bands. It stays at the defect here, since this thin cell's gap is wider or its own atoms hold it."], "conventions": "Edges, levels and orbitals count from each functional's own valence edge of 4H-SiC, where that layer comes nearest to the defect. A formation energy has the Fermi level there, and exchanges atoms with O₂ molecules. Atoms keep their numbers in the clean stack. The near atoms' places count from the defect's centre, with z across the layers. Each is at its periodic image nearest that, so a bond may cross the cell's edge. An IAO charge is an atom's charge in our DFT code's intrinsic atomic orbitals. A distortion includes any shift of whole layers against each other, which so small a cell can exaggerate.", "the_site_in_the_clean_stack_in_HSE06": {"atoms": [{"atom": "O251", "bonds_angstrom": ["Si 1.613", "Si 1.626"], "bond_angles_degrees": [132.4], "iao_charge": -0.92}], "distances_between_its_neighbours_angstrom": [2.96]}, "band_edges_eV": {"HSE06": {"4H-SiC": {"valence": 0.0, "conduction": 3.13}, "amorphous SiO₂": {"valence": -2.54, "conduction": 4.93}}, "HISS": {"4H-SiC": {"valence": 0.0, "conduction": 3.67}, "amorphous SiO₂": {"valence": -2.93, "conduction": 5.62}}, "TASK": {"4H-SiC": {"valence": 0.0, "conduction": 2.96}, "amorphous SiO₂": {"valence": -2.38, "conduction": 6.12}}, "r²SCAN": {"4H-SiC": {"valence": 0.0, "conduction": 2.6}, "amorphous SiO₂": {"valence": -2.13, "conduction": 4.24}}, "G₀W₀ from HSE06, in the bulk crystal, on HSE06's scale, with no like correction to the defect's levels": {"known_error": "G₀W₀'s edges aren't shown to be better than the hybrids'. It has no vertex terms or vibrations, its gap of Si is 1.41 eV, or 26% over the 1.12 measured at room temperature, and a start from r²SCAN made seven crystals' gaps 6 to 15% narrower.", "4H-SiC": {"valence": -0.68, "conduction": 3.01}}}, "lowest held charges as the Fermi level rises through the gap of 4H-SiC": {"HSE06": ["0"], "HISS": ["+2", "0"], "TASK": ["0"], "r²SCAN": ["0"]}, "charge_transition_levels": [{"charges": "+2/+1", "eV": {"HSE06": 0.59, "HISS": 0.86, "TASK": 0.17, "r²SCAN": 0.07}, "against 4H-SiC": {"in the gap": ["HSE06", "HISS", "TASK", "r²SCAN"]}, "in_HSE06": {"both_charges_can_be_the_lowest": false, "mass_weighted_distortion_angstrom_root_u": 3.1, "from the edges of 4H-SiC, eV": {"over_valence": 0.59, "under_conduction": 2.54}, "from the edges of amorphous SiO₂, eV": {"over_valence": 3.14, "under_conduction": 4.34}, "at the fixed atoms of charge +2": {"vertical_level_eV": 2.89, "relaxation_energy_eV": 2.3}, "eV in a cell of twice the area": 0.71}}, {"charges": "+2/0", "eV": {"HSE06": -0.13, "HISS": 0.16, "TASK": -0.45, "r²SCAN": -0.53}, "against 4H-SiC": {"under the valence edge": ["HSE06", "TASK", "r²SCAN"], "in the gap": ["HISS"]}, "in_HSE06": {"both_charges_can_be_the_lowest": true, "mass_weighted_distortion_angstrom_root_u": 13.7, "note": "The two charges differ in their bonds, so the distortion and any relaxation energy include that rebonding, which may have a barrier.", "from the edges of 4H-SiC, eV": {"over_valence": -0.13, "under_conduction": 3.26}, "from the edges of amorphous SiO₂, eV": {"over_valence": 2.42, "under_conduction": 5.05}, "eV in a cell of twice the area": -0.09}}, {"charges": "+1/0", "eV": {"HSE06": -0.84, "HISS": -0.54, "TASK": -1.07, "r²SCAN": -1.13}, "against 4H-SiC": {"under the valence edge": ["HSE06", "HISS", "TASK", "r²SCAN"]}, "in_HSE06": {"both_charges_can_be_the_lowest": false, "mass_weighted_distortion_angstrom_root_u": 12.8, "note": "The two charges differ in their bonds, so the distortion and any relaxation energy include that rebonding, which may have a barrier.", "from the edges of 4H-SiC, eV": {"over_valence": -0.84, "under_conduction": 3.98}, "from the edges of amorphous SiO₂, eV": {"over_valence": 1.7, "under_conduction": 5.77}, "at the fixed atoms of charge +1": {"vertical_level_eV": 3.5, "relaxation_energy_eV": 4.34}, "eV in a cell of twice the area": -0.89}}], "U = E(q+1) + E(q−1) − 2E(q), in eV, by q": {"+1": {"HSE06": -1.44, "HISS": -1.4, "TASK": -1.25, "r²SCAN": -1.2}}, "charge_states": [{"charge": "+2", "formation_energy_eV": {"HSE06": 5.63, "HISS": 5.48, "r²SCAN": 6.63}, "in_HSE06": {"net_spin_moment_mu_B": 0, "atoms": [{"atom": "Si170", "bonds_angstrom": {"O215": 1.556, "O227": 1.556, "O235": 1.565}, "bond_angles_degrees": [114.1, 120.3, 125.5], "iao_charge": 1.91, "iao_charge_in_the_clean_stack": 1.82}, {"atom": "Si169", "bonds_angstrom": {"O243": 1.581, "O220": 1.592, "O200": 1.604, "O194": 1.827}, "bond_angles_degrees": [96.6, 105.3, 108.6, 109.6, 115.7, 120.6], "iao_charge": 1.83, "iao_charge_in_the_clean_stack": 1.83}], "distances_across_the_defect_angstrom": {"Si170–Si169": 4.39}, "new_bonds_angstrom": {"Si169–O194": 1.83}, "largest_move_of_a_host_atom_angstrom": {"within 5 Å": 1.37, "beyond": 0.49}, "localised_orbitals": [{"eV": 2.35, "spin": "both", "filling": 0.0, "share_on_the_near_atoms": 0.88, "largest_shares": {"Si170": 0.44, "O235": 0.11, "O215": 0.1, "O227": 0.08}}, {"eV": 3.04, "spin": "both", "filling": 0.0, "share_on_the_near_atoms": 0.8, "largest_shares": {"Si170": 0.43, "O235": 0.1, "O215": 0.09, "O227": 0.09}}], "included_correction_for_periodic_images_eV": 0.61, "near_atoms_angstrom": {"Si170": [-0.97, -1.49, 0.32], "O235": [0.28, -1.3, 1.26], "O215": [-0.94, -2.12, -1.09], "O205": [-0.49, 2.37, 1.25], "O227": [-2.32, -1.08, 0.98], "O200": [2.05, 1.7, 0.64], "Si171": [0.76, 2.66, 0.24], "O222": [0.23, 2.46, -1.27], "N150": [-0.66, -0.07, -2.75], "O243": [2.52, 0.21, -1.35], "Si169": [2.96, 0.47, 0.15], "Si183": [1.77, -1.97, 1.53], "O220": [2.82, -0.87, 1.0], "Si149": [-0.47, -1.81, -2.71], "Si145": [-2.29, 0.68, -2.7], "O214": [-3.33, 0.49, -1.34], "N156": [1.09, -2.55, -2.87], "O194": [4.78, 0.58, 0.22]}}, "change of HSE06's formation energy in a cell of twice the area, eV": -0.05, "higher_forms_without_the_electronic_search": {"r²SCAN": [{"eV_higher": 0.2, "net_spin_moment_mu_B": 0, "new_bonds_angstrom": {"Si170–O231": 1.77}}, {"eV_higher": 0.29, "net_spin_moment_mu_B": 0, "new_bonds_angstrom": {"Si170–O231": 1.78}}]}}, {"charge": "+1", "formation_energy_eV": {"HSE06": 6.23, "HISS": 6.35, "r²SCAN": 6.7}, "in_HSE06": {"net_spin_moment_mu_B": 1, "atoms": [{"atom": "Si170", "bonds_angstrom": {"O227": 1.614, "O235": 1.637, "O215": 1.656}, "bond_angles_degrees": [105.6, 108.8, 113.7], "iao_charge": 1.38, "iao_charge_in_the_clean_stack": 1.82}, {"atom": "Si169", "bonds_angstrom": {"O220": 1.581, "O243": 1.584, "O200": 1.604, "O194": 1.853}, "bond_angles_degrees": [97.7, 105.2, 106.9, 110.8, 116.4, 119.5], "iao_charge": 1.82, "iao_charge_in_the_clean_stack": 1.83}], "distances_across_the_defect_angstrom": {"Si170–Si169": 4.09}, "new_bonds_angstrom": {"Si169–O194": 1.85}, "largest_move_of_a_host_atom_angstrom": {"within 5 Å": 1.34, "beyond": 0.44}, "hirshfeld_spins": {"Si170": 0.63}, "hyperfine_couplings_MHz": [{"atom": "Si170", "isotope": "Si-29", "isotropic": -1169.9, "principal_values": [-1287.8, -1111.4, -1110.5]}, {"atom": "O227", "isotope": "O-17", "isotropic": -91.5, "principal_values": [-104.4, -85.6, -84.6]}, {"atom": "O235", "isotope": "O-17", "isotropic": -75.0, "principal_values": [-97.2, -64.4, -63.3]}, {"atom": "O215", "isotope": "O-17", "isotropic": -39.9, "principal_values": [-66.0, -27.4, -26.2]}], "localised_orbitals": [{"eV": -0.15, "spin": "up", "filling": 1.0, "share_on_the_near_atoms": 0.92, "largest_shares": {"Si170": 0.55, "O235": 0.09, "O215": 0.08}}, {"eV": 3.14, "spin": "down", "filling": 0.0, "share_on_the_near_atoms": 0.91, "largest_shares": {"Si170": 0.51, "O235": 0.08}}], "included_correction_for_periodic_images_eV": 0.15, "near_atoms_angstrom": {"Si170": [-0.89, -1.02, 0.2], "O235": [0.2, -1.42, 1.35], "O215": [-0.93, -2.08, -1.07], "O227": [-2.33, -1.05, 0.94], "O200": [2.05, 1.7, 0.64], "O205": [-0.49, 2.38, 1.26], "Si171": [0.75, 2.64, 0.24], "O222": [0.23, 2.47, -1.27], "O243": [2.52, 0.2, -1.35], "N150": [-0.66, -0.05, -2.79], "Si169": [2.92, 0.44, 0.17], "Si183": [1.69, -1.99, 1.55], "O220": [2.76, -0.89, 1.01], "Si149": [-0.49, -1.81, -2.64], "Si145": [-2.29, 0.68, -2.68], "O214": [-3.35, 0.5, -1.35], "N156": [1.08, -2.55, -2.88], "O194": [4.77, 0.55, 0.22]}}, "change of HSE06's formation energy in a cell of twice the area, eV": 0.06, "higher_forms_without_the_electronic_search": {"r²SCAN": [{"eV_higher": 0.63, "net_spin_moment_mu_B": 1, "new_bonds_angstrom": {"Si170–O231": 1.83}}]}}, {"charge": "0", "formation_energy_eV": {"HSE06": 5.38, "HISS": 5.81, "r²SCAN": 5.58}, "in_HSE06": {"net_spin_moment_mu_B": 0, "atoms": [{"atom": "Si170", "bonds_angstrom": {"O227": 1.629, "O235": 1.642, "O215": 1.651, "Si169": 2.427}, "bond_angles_degrees": [91.6, 100.9, 106.6, 111.7, 112.8, 130.9], "iao_charge": 1.35, "iao_charge_in_the_clean_stack": 1.82}, {"atom": "Si169", "bonds_angstrom": {"O243": 1.61, "O200": 1.615, "O220": 1.626, "Si170": 2.427}, "bond_angles_degrees": [94.5, 106.5, 106.7, 107.5, 117.3, 122.2], "iao_charge": 1.4, "iao_charge_in_the_clean_stack": 1.83}], "distances_across_the_defect_angstrom": {"Si170–Si169": 2.43}, "new_bonds_angstrom": {"Si169–Si170": 2.43}, "largest_move_of_a_host_atom_angstrom": {"within 5 Å": 0.44, "beyond": 0.19}, "included_correction_for_periodic_images_eV": 0.0, "near_atoms_angstrom": {"Si169": [1.39, 0.08, 0.0], "Si170": [-0.61, -1.26, 0.25], "O200": [1.39, 1.54, 0.69], "O227": [-2.05, -0.92, 0.95], "O215": [-0.95, -2.12, -1.12], "O243": [2.16, 0.22, -1.4], "O235": [0.09, -2.18, 1.42], "O220": [2.31, -0.89, 0.93], "Si171": [0.39, 2.74, 0.3], "O222": [-0.07, 2.53, -1.23], "N150": [-0.67, -0.06, -2.82], "O205": [-0.85, 2.63, 1.32], "Si183": [1.69, -2.22, 1.61], "Si149": [-0.51, -1.81, -2.67], "O214": [-3.26, 0.47, -1.43], "Si145": [-2.29, 0.68, -2.74], "N156": [1.06, -2.56, -2.89]}}, "change of HSE06's formation energy in a cell of twice the area, eV": 0.01, "higher_forms_without_the_electronic_search": {"r²SCAN": [{"eV_higher": 3.08, "net_spin_moment_mu_B": 0, "new_bonds_angstrom": {"Si169–O194": 1.93}}]}}], "to_add_to_HSE06's_formation_energies_eV": {"with O from amorphous SiO₂ that is in equilibrium with the element Si": -4.29}, "agreement_of_the_functionals": {"formation_energies_of_one_sign": "3 of 3"}, "run_times": ["r²SCAN relaxation in our DFT code, 15 runs (250 to 251 atoms): 35 to 571 s each on 16 vCPUs (AMD EPYC, Intel Xeon).", "search of the defect's forms with the learned potential PET-MAD, 2 runs (250 atoms): 386 to 461 s each on 16 vCPUs (AMD EPYC).", "r²SCAN single point with a search for lower states in our DFT code, 4 runs (250 to 251 atoms): 76 to 404 s each on 16 vCPUs (AMD EPYC, Intel Xeon, Intel Xeon 6975P-C).", "r²SCAN rough single points on the proposed forms in our DFT code, 2 runs (250 atoms): 83 to 209 s each on 16 vCPUs (Intel Xeon).", "relaxations with a learned potential, and not DFT, 6 runs (250 atoms): 6 to 15 s each on one shared H100.", "HSE06 relaxation in our DFT code, 4 runs (250 to 251 atoms): 199 to 756 s each on 16 vCPUs (AMD EPYC, AMD EPYC 9755, Intel Xeon Platinum 8259CL).", "HSE06 single point with a search for lower states in our DFT code (251 atoms): 25 s on one H200.", "HSE06 single point with a search for lower states in our DFT code, 6 runs (250 atoms): 906 to 5,004 s each on 16 vCPUs (AMD EPYC, AMD EPYC 9755, Intel Xeon, Intel Xeon Platinum 8259CL).", "HISS single point with a search for lower states in our DFT code, 3 runs (250 atoms): 677 to 1,084 s each on 16 vCPUs (AMD EPYC, Intel Xeon 6975P-C).", "HISS single point with a search for lower states in our DFT code (251 atoms): 45 s on one H200.", "TASK single point with a search for lower states in our DFT code, 4 runs (250 to 251 atoms): 71 to 262 s each on 16 vCPUs (AMD EPYC, Intel Xeon, Intel Xeon Platinum 8375C).", "HSE06 relaxation in our DFT code (502 atoms): 31 s on one H200.", "HSE06 relaxation in our DFT code, 2 runs (501 atoms): 439 to 446 s each on 32 vCPUs (AMD EPYC).", "HSE06 relaxation in our DFT code (501 atoms): 58 s on one H100."]}